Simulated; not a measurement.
{"formula": "SrAl2Si2O8", "space_group": "C2/c", "property": "lattice thermal conductivity", "of": {"temperature_K": 300}, "method": {"name": "the phonons' Boltzmann equation with three-phonon, four-phonon and isotope scattering, and wave-like tunnelling between branches, on forces from r²SCAN", "program": "The DFT code, phono3py 4.13 and FourPhonon 1.3, with our own scripts for the force constants", "known_error": "In our test of r²SCAN near 300 K on 44 crystals that are bonded in three dimensions, it lay typically 13% above single crystals' measured values and 50% above polycrystals', and one in ten was off by a factor of 2."}, "notes": ["The crystal is taken as perfectly ordered, and any mixing of its elements on one kind of site, as in a solid solution, would usually lower the conductivity, and greatly if their masses differ widely.", "The conductivity is a mean over directions, for the perfect lattice as it is at 0 K, whether or not that survives to this temperature.", "The force constants were fitted to the forces in 70 randomly displaced supercells, with Born charges found by perturbation theory with r²SCAN.", "The strongest bonds set the cubic forces' share, which says little of a loosely held atom.", "The carriers' medians are weighted by the heat that each mode carries, and that of the free path needn't be the product of the other two. These medians follow whichever modes still carry the heat, so more scattering can raise them.", "Branches are counted from the lowest at each wavevector.", "The phonons' mesh has 90 wavevectors, and a listed mode's share of the heat is that of all its equivalent wavevectors together. The modes nearest Γ also stand for the longer waves that the mesh misses, so their shares, and those of the lowest frequencies, depend on the mesh. The four-phonon rates are sampled at random, so the lifetime and share of a mode that is scattered mostly that way can be far off.", "Tunnelling between branches is in the conductivity, and is left out of the shares of the heat and of the medians.", "Wavevectors q are in the reciprocal axes of the conventional cell.", "The remaining notes are on the crystal's structure and ground state.", "A real form can lie above another if it is made at high pressure or temperature. DFT can also misrank two forms, as r²SCAN puts rutile above anatase, and hcp Co above bcc.", "The gap in r²SCAN is typically 20 to 30% too narrow, by our tests."], "values": {"conductivity_W_per_m_K": 1.6, "conductivity_by_axis_W_per_m_K": {"a": 1.8, "b": 1.4, "c": 1.6}, "principal_conductivities_W_per_m_K": [1.4, 1.5, 1.9], "isotopically_pure_conductivity_W_per_m_K": 1.6, "conductivity_in_100_nm_grains_W_per_m_K": 1.5, "conductivity_by_axis_within_one_100_nm_grain_W_per_m_K": {"a": 1.7, "b": 1.4, "c": 1.5}, "frequency_below_which_heat_is_carried_in_100_nm_grains_cm-1": {"50%": 120, "90%": 547}, "percent_of_heat_by_the_lowest_three_branches_in_100_nm_grains": 30, "lattice_thermal_diffusivity_mm2_per_s": 0.81, "isochoric_heat_capacity_MJ_per_m3_K": 1.98, "heat_carriers": {"median_free_path_nm": 1.9, "median_speed_km_per_s": 2.1, "median_lifetime_ps": 1.0, "percent_of_heat_capacity_that_carries_half_the_heat": 3.7}, "frequency_below_which_heat_is_carried_cm-1": {"50%": 98, "90%": 520}, "percent_of_heat_by_frequency_cm-1": {"0 to 100": 50, "100 to 200": 18, "200 to 300": 8, "300 to 400": 8, "400 to 500": 5, "500 to 600": 6, "over 600": 4}, "percent_of_heat_by_branch": {"1": 9, "2": 19, "3": 6, "4": 7, "5": 3, "6": 1, "7 to 156": 55}, "modes_that_carry_the_most_heat": [{"branch": 2, "at": "q = (1/3, 0, 0)", "equivalent_wavevectors": 2, "frequency_cm-1": 29, "speed_km_per_s": 3.5, "lifetime_ps": 15, "percent_of_heat": 5.1}, {"branch": 2, "at": "q = (1/3, 0, −1/5)", "equivalent_wavevectors": 2, "frequency_cm-1": 39, "speed_km_per_s": 3.8, "lifetime_ps": 12, "percent_of_heat": 4.6}, {"branch": 4, "at": "q = (0, 0, 1/5)", "equivalent_wavevectors": 2, "frequency_cm-1": 51, "speed_km_per_s": 5.5, "lifetime_ps": 5.6, "percent_of_heat": 4.4}, {"branch": 3, "at": "q = (1/3, 0, 1/5)", "equivalent_wavevectors": 2, "frequency_cm-1": 44, "speed_km_per_s": 3.5, "lifetime_ps": 8.4, "percent_of_heat": 2.3}, {"branch": 2, "at": "q = (0, 1/3, 1/5)", "equivalent_wavevectors": 4, "frequency_cm-1": 47, "speed_km_per_s": 3.8, "lifetime_ps": 3.4, "percent_of_heat": 2.2}, {"branch": 1, "at": "q = (1/3, 1/3, 0)", "equivalent_wavevectors": 4, "frequency_cm-1": 36, "speed_km_per_s": 3.0, "lifetime_ps": 4.2, "percent_of_heat": 1.9}, {"branch": 2, "at": "q = (1/3, 1/3, −1/5)", "equivalent_wavevectors": 4, "frequency_cm-1": 52, "speed_km_per_s": 3.2, "lifetime_ps": 4.0, "percent_of_heat": 1.9}, {"branch": 2, "at": "q = (0, 1/3, 0)", "equivalent_wavevectors": 2, "frequency_cm-1": 24, "speed_km_per_s": 2.6, "lifetime_ps": 8.7, "percent_of_heat": 1.7}], "heat_capacity_weighted_anharmonic_linewidth_percent_of_frequency": 3.5, "cubic_forces_at_classical_thermal_displacements_percent_of_harmonic": 13, "four_phonon_percent_of_heat_carrying_phonons_scattering": 15, "tunnelling_percent_of_conductivity": 45}, "structure": {"cell": {"a": 13.088, "b": 13, "c": 8.405, "beta": 99.95}, "sites": [["Sr", "8f", 0.1847, 0.2473, 0.202], ["Al", "8f", 0.0799, 0.3704, 0.5231], ["Al", "8f", 0.1332, 0.0728, 0.8863], ["Si", "8f", 0.0786, 0.1371, 0.5126], ["Si", "8f", 0.1416, 0.4237, 0.8992], ["O", "8f", 0.0461, 0.1319, 0.9948], ["O", "8f", 0.0545, 0.3742, 0.9923], ["O", "8f", 0.1078, 0.25, 0.4473], ["O", "8f", 0.1196, 0.0593, 0.3876], ["O", "8f", 0.1318, 0.4532, 0.3952], ["O", "8f", 0.1386, 0.1242, 0.6969], ["O", "8f", 0.1437, 0.3754, 0.7224], ["O", "8f", 0.2498, 0.3785, 0.0042]], "relaxed_in": "r²SCAN", "starting_structure": "a calculated one from the Materials Project"}, "ground_state": {"method": "r²SCAN", "program": "dft", "energy_above_hull_meV_per_atom": 9, "magnetic_order": "none"}, "notes_on_the_results": {"notes": ["The direction of the lowest principal value lies along b.", "The conductivity would be 12% higher without four-phonon scattering, and unchanged in the relaxation-time approximation.", "Our own correction for the longest sound waves, which phono3py's mesh samples poorly, gives 7% of the conductivity.", "The grains' walls are taken to scatter every phonon. The conductivity in grains includes 0.73 W/(m K) of tunnelling, which was calculated again with the walls' scattering added to the modes' widths. The values by axis within one grain include tunnelling.", "Tunnelling isn't calculated again for the mean values without four-phonon scattering and with one isotope of each element, but is held at 0.73 W/(m K).", "By the fitted force constants, the lowest optical mode at Γ is 34 cm⁻¹, moving the atoms mostly along b, with 50% of its kinetic energy on Sr and 32% on O; and the lowest mode of the waves that double the cell, at q = (0, 0, 1/2), is 32 cm⁻¹, moving the atoms mostly along b, with 45% of its kinetic energy on Sr, 33% on O, 11% on Si and 10% on Al. Under 40 cm⁻¹ the fit can be off by tens of cm⁻¹, and can hide a weak instability. A mode can be low because its atoms are heavy, so these shares needn't show which atom is held most loosely.", "A separate calculation of its harmonic spectrum, by frozen waves, found no imaginary mode at its own wavevectors.", "The remaining notes are on the crystal's structure and ground state.", "The crystal lies 9 meV per atom above another structure of this formula, one from OQMD in space group P2_1/c."]}, "run_times": {"this_property": ["Drawing of randomly displaced supercells: 13 s on 4 vCPUs (AMD EPYC).", "r²SCAN single point, 74 runs: from 11 s (156 atoms, 1 k-point) to 71 s (260 atoms, 4 k-points) on 16 vCPUs, summing to 30 min.", "r²SCAN DFPT permittivity and Born charges with their ground state (52 atoms, 18 k-points, further k-points of its own for the field's response): 41 s on 16 vCPUs (AMD EPYC).", "phono3py and FourPhonon, phonon Boltzmann transport with three-phonon scattering and randomly sampled four-phonon processes, after a fit of force constants to given forces (52 atoms, 90 three-phonon q-points): 38 min on 16 vCPUs (AMD EPYC).", "Together these used 18 vCPU-hours."]}}